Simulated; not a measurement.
{"film": "amorphous InGaZnO₄ of low density (5.24 g/cm³)", "defect": "an oxygen vacancy", "method": "Plane-wave PAW DFT in VASP 6.6.1, with the potentials In_d, Ga_d_GW, Zn, O and H, at 450 eV, in a periodic amorphous cell of about 72 metal atoms, made self-consistent at the one k-point (¼, ¼, ¼). Each run begins with a rough one in PBEsol, which in a charged cell gives a BRMIX warning, as it starts from neutral atoms. Every run is a single point at a structure that r²SCAN relaxed in our DFT code, in a cell that a learned potential had quenched. A defect's structure is a minimum from a search about one site. It needn't be the lowest there, nor its charge the stable one. The cell has one defect for about 100 O, and a uniform background cancels any charge. Its O are matched to the perfect film's by the least movement, which also names any vacant site, and a distance from the defect is from the nearest of that site and its H. r²SCAN and LAK are meta-GGAs, and HSE06 is a screened hybrid. A shift is a core electron's binding energy, as XPS sees it, less its element's mean in the perfect cell. An initial-state shift has no hole, and is that of the depth of r²SCAN's 1s level, for the metals too. A shift with the hole comes from the cost in total energy of taking an electron from one atom's O 1s, In 3d, Ga 2p or Zn 2p shell and out of the cell, while the valence electrons relax, without spin, and the atoms and the other core electrons are held. That cost less the 1s level's depth is set against its mean over eight O, or two atoms of that metal, drawn at random from the perfect cell, and the difference is added to the initial-state shift. A defect's cell is aligned with the perfect one on the levels of the half of the atoms that lie furthest from the defect. The atoms described are any hydroxyl's O, the nearest metal to any H on metal and, where electrons are trapped, the nearby metal or pair of metals whose spheres gain most s electrons in r²SCAN. Beside an H, those must also match the metals that hold the electrons in our DFT code. If that leaves no O or no metal, the most changed one is added, which is that within 4 Å whose 1s level the defect moves most, up or down. In, Ga and Zn count as bonded to O within 2.65, 2.35 and 2.5 Å, and to H within 2.45, 2.2 and 2.25, and H to O within 1.3.", "film's_making": "The film is modelled by 8 cubic, periodic and stoichiometric cells of 168 atoms, with no surface and no hydrogen of their own. A learned potential cooled each from a melt, at 10 K/ps from 1,900 to 700 K, in a swollen box that it then released, which left it less dense, with wider voids. r²SCAN relaxed the cells to zero pressure, though a cube keeps a shear stress of about 1 GPa, and aged them: it put a vacancy (neutral, and +2) or a proton at each O, or a hydride beside each metal atom, relaxed, undid that and relaxed again, and kept any form that was over 0.04 eV lower with no O–O or metal–metal bond. A wider search can still find lower ones. A sputtered or ALD film isn't made so, and its structure may differ.", "known_errors": "An initial-state shift can have the wrong sign beside a defect: in our first 450 or so defects, r²SCAN's hole added 0.4 to 1.0 eV at a hydroxyl, and took 0.3 to 1.0 eV from a metal with trapped electrons, 0.2 ± 0.1 from a hydride's metal and 0.1 ± 0.2 from an O beside a vacancy. Beside a charged defect that was alone, with no free carriers, the shifts would be roughly 0.2 eV higher for each positive charge and lower for each negative one, which can be 100% of them, and that isn't added. The few drawn atoms leave the zero of the shifts with a hole unsure by about 0.04 eV, or 8% of a shift of 0.5 eV. In five defects' cells, a cutoff of 600 eV or four k-points moved r²SCAN's shifts by at most 0.01 eV, or 2% of their mean size. Between gases, such shifts were within about 5% of those of PySCF with all electrons, though each metal had only two or three gases. No larger cell was tried, and no second code has repeated a film.", "lab_check": "Against hydroxyls' measured O 1s shifts in eight crystalline hydroxides and oxyhydroxides, r²SCAN's were 14% (0.16 eV) off on average, mostly too small, which passes our bar of 25%. LAK's and HSE06's were 12% off. In amorphous InGaZnO₄, ZnGa₂O₄ and ZnAl₂O₄, seven separations of O 1s from a metal's line, less the same in that metal's own oxide, were 92% (0.23 eV) off in r²SCAN, which misses that bar, though the sources themselves scatter by 0.1 to 0.3 eV. The shifts of metal–metal bonds in GaSe and InSe had the right sign and were 33% too small, but are too few for a test. No shift at a vacancy or a hydride was checked.", "series": "XPS shifts: oxygen vacancies in amorphous InGaZnO₄ of low density (5.24 g/cm³)", "cell": {"name": "cell 7, site 142", "atoms_with_no_defect": "In24 Ga24 Zn24 O96", "side_Å": 13.43, "film's_density_g/cm³": 5.24}, "charge": "+2", "metals_about_the_vacant_site_in_the_perfect_film": "Ga2Zn2", "atoms_within_4_Å_of_the_defect_or_described_below,_by_their_numbers_in_this_cell,_xyz_in_Å": "the vacant site: 0.00 0.00 0.00; Zn 59: -0.49 1.45 0.97; O 166: 0.82 2.14 -0.31; O 129: 0.49 0.33 2.26; Zn 58: -2.07 -0.48 -1.29; Ga 41: 0.71 -1.46 1.94; O 106: -2.27 1.19 -0.03; Ga 37: 2.00 1.09 -1.25; O 78: 1.43 -2.50 0.66; O 163: 1.17 0.30 -2.71; O 91: 2.99 -0.09 -0.31; O 86: -0.92 -2.30 2.12; O 136: -1.71 0.75 -2.68; O 138: -2.65 -2.00 -0.51; Zn 64: 2.81 -1.96 -0.56; Ga 44: -2.57 2.07 -1.67; O 141: -1.60 2.60 2.18; Zn 62: 0.00 1.57 -3.61", "about_this_form": ["The film doesn't go back once this defect is undone, so its changes include a lasting rearrangement."], "atoms": [{"line": "O 1s of atom 136", "is": "the most changed O within 4 Å", "neighbours_(and_how_many_O_each_metal_has)": "Ga at 1.87 Å (4 O), Zn at 1.89 Å (3 O), Zn at 2.06 Å (4 O), Zn at 2.12 Å (4 O)", "from_the_defect_Å": 3.26, "in_the_perfect_film": "Ga at 1.82 Å (4 O), Zn at 1.94 Å (4 O), Zn at 1.96 Å (4 O)", "moved_from_there_Å": 0.31, "initial-state_shift_in_r²SCAN_eV": 0.18, "of_which_the_change_from_the_perfect_film_eV": 0.69, "shift_with_the_hole_eV": {"r²SCAN": 0.08, "LAK": 0.05, "HSE06": 0.04}}, {"line": "Zn 2p of atom 58", "is": "the most changed metal within 4 Å", "neighbours": "O at 1.80, 1.89 and 2.10 Å; nearest metal Ga at 2.63 Å", "from_the_defect_Å": 2.49, "in_the_perfect_film": "O at 1.85, 1.94, 2.03 and 2.16 Å; nearest metal Ga at 2.73 Å", "moved_from_there_Å": 0.52, "initial-state_shift_in_r²SCAN_eV": 1.12, "of_which_the_change_from_the_perfect_film_eV": 1.08, "shift_with_the_hole_eV": {"r²SCAN": 0.92, "LAK": 0.92, "HSE06": 0.92}}], "other_atoms_within_4_Å": {"columns": "the atom (and its neighbours), its distance from the defect in Å, its initial-state shift in r²SCAN, and the change in that from the perfect film, in eV", "rows": ["Zn 59 (4 O) 1.81 0.42 -0.26", "O 166 (InGaZn) 2.31 0.53 0.46", "O 129 (InGaZn, was In2Ga) 2.34 0.05 0.08", "Ga 41 (4 O) 2.53 -0.01 0.00", "O 106 (InGaZn2) 2.56 0.13 0.23", "Ga 37 (4 O) 2.60 -0.31 -0.45", "O 78 (InGaZn) 2.95 0.18 -0.07", "O 163 (Ga2Zn) 2.97 0.19 -0.20", "O 91 (InGaZn) 3.00 -0.51 -0.61", "O 86 (InGa2) 3.26 0.35 -0.12", "O 138 (InGaZn) 3.36 -0.07 0.27", "Zn 64 (4 O, was 5 O) 3.47 -0.59 -0.26", "Ga 44 (4 O) 3.69 -0.13 0.20", "O 141 (In2GaZn) 3.75 0.60 -0.19", "Zn 62 (4 O) 3.94 0.19 -0.09"]}, "initial-state_shifts_in_r²SCAN_of_the_cell's_95_O": {"mean_change_from_the_perfect_film_of_the_10_within_4_Å_eV": 0.06, "greatest_eV": {"here": 0.92, "at_the_same_sites_in_the_perfect_film": 0.86}, "number_over_+0.8_eV": {"here": 1, "at_the_same_sites_in_the_perfect_film": 1}}, "rough_addition_to_the_shifts_beside_the_defect_if_it_were_alone,_with_no_background_or_free_carriers,_as_a_point_charge_in_the_film's_calculated_static_permittivity_eV": 0.5, "mean_seconds_for_one_hole_on_16_vCPUs,_with_the_last_two_starting_from_r²SCAN's_orbitals": {"the start in PBEsol": 223, "r²SCAN": 406, "LAK": 553, "HSE06": 2308}, "run_times": ["r²SCAN ground state, with core levels and field gradients, in VASP, 2 runs (167 to 168 atoms): 525 to 726 s each on 16 vCPUs (AMD EPYC, Intel Xeon).", "single points with a core hole in r²SCAN, then LAK, then HSE06, in VASP, 2 runs (167 atoms): 2,810 to 4,171 s each on 16 vCPUs (AMD EPYC, Intel Xeon).", "LAK ground state, with core levels and field gradients, in VASP (167 atoms): 1,013 s on 16 vCPUs (AMD EPYC).", "HSE06 ground state, with core levels and field gradients, in VASP (167 atoms): 3,394 s on 16 vCPUs (AMD EPYC)."]}